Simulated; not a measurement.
{"property": "XPS core-level shifts at a defect", "host": "silicon", "formula": "Si", "space_group": "Fd-3m", "defect": "B on a site of Si next to Sb on a site of Si", "symbol": "B_Si–Sb_Si(0)", "charge": 0, "series": ["Core-level shifts of Sb in silicon", "Core-level shifts of B in silicon", "Core-level shifts of the host's atoms around a guest on a site of Si next to Sb on a site of Si in silicon"], "method": "Every value is calculated by DFT, and not measured, in the plane-wave PAW program VASP 6.6.1. The cell has 216 sites, on a lattice from r²SCAN in our DFT code, with one mean-value k-point, a cutoff of 320 eV and the PAW files B_GW, Sb_d_GW and Si_GW. The start is the lowest state of this charge in an earlier search of many sites, shapes and spins, in r²SCAN and HSE06. Its relaxation is in the meta-GGA r²SCAN, as a closed shell. That state's bonds, charges and core levels are used to choose at most three atoms, within 5.5 Å of the defect. On that structure, r²SCAN, the screened hybrid HSE06 and the GGA PBEsol give each one's binding energy as the difference of two total energies (ΔSCF), without and with a whole core hole. Its electron leaves the cell, the valence electrons relax, and the atoms and the other core electrons are held. The hole has no spin, and there is no spin–orbit coupling. Such an energy holds a constant of the PAW file, so only its shift is given, from a reference in the same supercell. Our own code aligns each cell with the perfect one by its far atoms' core levels, and takes out the potential of a charged defect's images, as Kumagai and Oba's point charges (Phys. Rev. B 89, 195205) in the crystal's calculated static permittivity. The warm-ups start from neutral atoms' density, which in a charged cell draws a harmless warning from VASP's mixer (BRMIX).", "definitions": "A positive shift is to a higher binding energy. It's that between two peaks of one sample, with one Fermi level, in the limit of few defects. A defect that moves the Fermi level also moves all the peaks together, which isn't counted. A charged defect's own potential is counted, with no screening by free carriers or by a nearby defect of the other sign. The initial-state part is from the Kohn–Sham core level in the ground state, and the screening part is the rest, which is negative where the electrons screen the hole better than at the reference. The final state is the one that an SCF with a closed shell reached, and there are no satellites, widths or intensities. Few atoms lie beside a dilute defect, so a shift doesn't show that its peak could be seen. A small v is a vacancy.", "lab_check": "This method missed its lab check, whose mark was a mean miss of 25%. On 36 shifts of a host's atom with one or two known bonds changed, r²SCAN's mean miss was 0.63 eV, or 56% of the measured shifts' mean size (59% in HSE06 and 52% in PBEsol). Of the 34 that were measured at 0.3 eV or more, it gave 33 the right sign and 1 almost no shift, but it gave the smaller shift of Si–H in silicon the wrong sign. All are lines of O, C, Si, Ge or As, so no metal's line was checked, and none was measured at a lone defect in a bulk crystal. They are of the same bond at a surface, at an interface or in a film, where its strain, screening and charge differ. Our shift was too large in 13 of the 14 where our defect was charged (mostly O–H), and too small in 15 of the 22 where it was neutral. On 6 shifts between two forms of a guest, mostly in heavily doped or implanted samples, r²SCAN's mean miss was 2.55 eV (89%), with every sign right. Most of that miss is from two shifts in SiO₂ between forms of opposite charge, which it made about 2.5 times too large.", "known_error": "In our tests in r²SCAN, a cell about twice as large moved 35 shifts at 16 charged defects by a mean 0.02 eV (1.5% of their mean size) and at most 0.08, and 12 shifts at 6 neutral ones by a mean 0.04 eV (6%) and at most 0.15, at a deep defect in silicon. A cutoff of 600 eV with harder PAW files for the light elements moved 20 shifts by a mean 0.01 eV (0.7%). Like atoms' core levels in the perfect cells differ by up to 0.04 eV, and mostly by under 0.01, so a shift of under 0.1 eV means little. Searching 61 defects again, with three times the random moves, found a lower state at 7 of their 183 stable charges (4%).", "notes": ["With one k-point, atoms that should be alike beside a deep defect in silicon can differ in their places and shifts, and the most shifted of them is the one given. ", "In our test on one pair of gas molecules, the frozen core of this PAW file for B made the B 1s shift 7% larger than all-electron ΔSCF's in PySCF.", "In our tests on a few gas molecules, the frozen core of this PAW file for Si made Si 2p shifts about 10% larger than all-electron ΔSCF's in PySCF with bonds to F or Cl, and about 20% with bonds to O."], "lines": [{"line": "Sb 3d", "atom": "Sb1", "which": "the defect's own Sb", "neighbours_in_r²SCAN": "1 B at 2.31 Å and 3 Si at 2.58 Å", "against": "the line of Sb_Si(+1) in the same crystal", "shift_eV": {"r²SCAN": -0.38, "HSE06": -0.38, "PBEsol": -0.34}, "agreement_between_methods": "The three methods agree on the sign. They span 0.04 eV, or 11% of their mean size.", "parts_in_r²SCAN_eV": {"initial_state": -0.4, "screening": 0.02}, "alignment_and_images_included_in_r²SCAN_eV": -0.24, "reference_sites_in_r²SCAN": [{"neighbours": "4 Si at 2.56 Å"}]}, {"line": "B 1s", "atom": "B2", "which": "the defect's own B", "neighbours_in_r²SCAN": "3 Si at 2.07 to 2.08 Å and 1 Sb at 2.31 Å", "against": "the line of B_Si(-1) in the same crystal", "shift_eV": {"r²SCAN": 0.7, "HSE06": 0.73, "PBEsol": 0.65}, "agreement_between_methods": "The three methods agree on the sign. They span 0.08 eV, or 12% of their mean size.", "parts_in_r²SCAN_eV": {"initial_state": 0.73, "screening": -0.03}, "alignment_and_images_included_in_r²SCAN_eV": 0.24, "reference_sites_in_r²SCAN": [{"neighbours": "4 Si at 2.08 Å"}]}, {"line": "Si 2p", "atom": "Si6", "which": "the Si whose bonds the defect changes most, or one of several such, which is on or near a site of its own, 2.6 Å from the nearest part of the defect", "neighbours_in_r²SCAN": "3 Si at 2.34 to 2.35 Å and 1 Sb at 2.58 Å", "against": "the line of Si in the perfect crystal", "shift_eV": {"r²SCAN": 0.25, "HSE06": 0.26, "PBEsol": 0.23}, "agreement_between_methods": "The three methods agree on the sign. They span 0.03 eV, or 12% of their mean size.", "parts_in_r²SCAN_eV": {"initial_state": 0.31, "screening": -0.06}, "alignment_and_images_included_in_r²SCAN_eV": -0.01, "reference_sites_in_r²SCAN": [{"neighbours": "4 Si at 2.36 Å"}]}], "structure_in_r²SCAN": {"shape": "One Sb lies on a 4-fold site of Si, with 1 B at 2.31 Å and 3 Si at 2.58 Å. One B lies on a 4-fold site of Si, with 3 Si at 2.07 to 2.08 Å and 1 Sb at 2.31 Å. Those two atoms are 2.31 Å apart.", "largest_force_eV_per_Å": 0.02, "triplet_above_the_closed_shell_at_this_structure_and_k_point_eV": 1.08, "nearest_and_most_shifted_atoms": {"columns": "atom, x, y and z (Å from the defect's middle), and initial-state shift (eV; B 1s, Sb 3d and Si 2p) from its own site in the perfect crystal, or for one of the defect's own atoms from its reference", "rows": ["Sb1 -0.667 -0.667 0.667 -0.40", "B2 0.667 0.667 -0.667 +0.73", "Si3 1.807 1.807 0.639 -0.04", "Si4 1.807 -0.639 -1.807 -0.04", "Si5 -0.639 1.807 -1.807 -0.04", "Si6 -2.231 0.653 2.232 +0.31", "Si7 -2.231 -2.231 -0.653 +0.31", "Si8 0.653 -2.231 2.231 +0.31", "Si9 3.255 0.559 -3.255 -0.10", "Si10 3.255 3.255 -0.559 -0.10", "Si11 0.559 3.255 -3.255 -0.10", "Si12 3.239 -2.099 -0.578 -0.03", "Si13 3.239 0.578 2.099 -0.03", "Si14 -2.099 3.239 -0.578 -0.03", "Si15 0.578 -2.099 -3.239 -0.03", "Si16 -2.099 0.578 -3.239 -0.03", "Si17 -3.533 -0.812 3.533 +0.10", "Si18 -3.533 -3.533 0.811 +0.10"]}, "references": {"B_Si(-1)": "One B lies on a 4-fold site of Si, with 4 Si at 2.08 Å.", "Sb_Si(+1)": "One Sb lies on a 4-fold site of Si, with 4 Si at 2.56 Å."}, "primitive_cell_Å": ["0.0000 2.7221 -2.7221", "-2.7221 -2.7221 0.0000", "0.0000 2.7221 2.7221"], "supercell_matrix": [[-3, -6, -3], [-3, 0, 3], [-3, 0, -3]], "nearest_image_Å": 16.3}, "run_times": ["r²SCAN relaxation in VASP, with core levels and a triplet's single point, 3 runs (216 atoms): 752 to 1,178 s each on 16 vCPUs (AMD EPYC, Intel Xeon).", "r²SCAN relaxation of the perfect cell in VASP, with core levels and Bader charges (216 atoms): 466 s on 16 vCPUs (AMD EPYC).", "r²SCAN single point in VASP, and its Bader charges in critic2 (216 atoms): 447 s on 16 vCPUs (Intel Xeon).", "r²SCAN single points without a core hole and with each, in VASP, from a semilocal warm-up, 4 runs (216 atoms): 488 to 1,064 s each on 16 vCPUs (AMD EPYC, Intel Xeon).", "HSE06 single point without a core hole, in VASP, from a semilocal warm-up, 4 runs (216 atoms): 886 to 2,013 s each on 16 vCPUs (AMD EPYC, Intel Xeon).", "HSE06 single point with a core hole, in VASP, from a semilocal warm-up, 6 runs (216 atoms): 870 to 2,431 s each on 16 vCPUs (AMD EPYC, Intel Xeon).", "PBEsol single points without a core hole and with each, in VASP, from a semilocal warm-up, 4 runs (216 atoms): 297 to 430 s each on 16 vCPUs (AMD EPYC).", "PBEsol single point without a core hole, in VASP, from a semilocal warm-up (216 atoms): 156 s on 16 vCPUs (AMD EPYC)."]}